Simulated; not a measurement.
{"formula": "TaGaAl", "space_group": "Cmcm", "property": "orbital make-up of the electronic states", "method": {"name": "r²SCAN, with Löwdin's projections of the states", "program": "our DFT code", "known_error": "In our tests on 61 crystals, our DFT code and VASP agreed within 0.05 eV on a centre and 1 point on a share nine times in ten, but another choice of orbitals often changes a share by 10 to 60% of itself, and typically moves a centre by 0.1 eV, or by 0.3 for an early metal's d and 0.7 for a metal's p."}, "notes": ["Our DFT code projects the states on free atoms' orbitals, made orthogonal by Löwdin's method, and our own script averages over energy, so counts and shares are approximate.", "A shell's centre is the mean energy of the middle 80% of its filled states, over all its element's atoms, and its marks are the means around their 10% and 90% points. Its count includes its share of the bonds, so a formally empty shell has one too.", "Energies are from the Fermi level, and states are counted down to −17 eV. A shell may have gaps between its marks, so its centre is a mean and needn't be a level. Weight in a distant band can pull a mark far out, and the centre too.", "Densities of states are of both spins, and are converged to about 5%, except beside narrow peaks and in dips. Those at the Fermi level are averaged over about 0.1 eV, so beside a steep edge they take in its tail.", "The rest of the states lies in shells that aren't named, such as most elements' outer s, or in no orbital, as between the atoms. Most metals' empty p shells aren't projected on, so their neighbours' counts and shares take in part of that weight.", "These states are calculated without spin–orbit coupling, which would split Ta 5d."], "structure": {"cell": {"a": 3.858, "b": 13.372, "c": 3.731}, "sites": [["Ta", "4c", 0, 0.0881, 0.25], ["Ga", "4c", 0, 0.4259, 0.25], ["Al", "4c", 0, 0.7499, 0.25]], "relaxed_in": "r²SCAN", "starting_structure": "a calculated one from the Alexandria database"}, "values": {"filled_shells": {"Ta 5d": {"electrons_per_atom": 4.2, "centre_eV": -2.36, "lower_mark_eV": -6.0, "upper_mark_eV": -0.6}, "Ga 4s": {"electrons_per_atom": 1.0, "centre_eV": -7.01, "lower_mark_eV": -10.0, "upper_mark_eV": -2.6}, "Ga 4p": {"electrons_per_atom": 2.2, "centre_eV": -3.81, "lower_mark_eV": -8.2, "upper_mark_eV": -1.1}, "Al 3p": {"electrons_per_atom": 2.1, "centre_eV": -3.7, "lower_mark_eV": -8.3, "upper_mark_eV": -1.0}}, "states_at_the_fermi_level_per_eV_per_atom": 0.28, "mean_states_per_eV_per_atom_in_ranges_from_the_fermi_level": {"−1.5 to 0 eV": 0.5, "−0.3 to 0 eV": 0.31, "0 to 0.3 eV": 0.26, "0 to 1.5 eV": 0.33}, "shares_at_the_fermi_level_percent": {"Ta 5d": 67, "Al 3p": 15, "Ga 4p": 10, "Ga 4s": 2, "the rest": 7}, "states_at_the_fermi_level_per_eV_per_atom_of_its_element": {"Ta 5d": 0.57, "Ga 4s": 0.014, "Ga 4p": 0.082, "Al 3p": 0.12}}, "ground_state": {"method": "r²SCAN", "program": "our DFT code", "energy_above_hull_meV_per_atom": 66, "magnetic_order": "none"}, "notes_on_the_results": {"notes": ["Within 1.5 eV of the Fermi level the density of states, per eV and atom and averaged over about 0.1 eV, is highest (0.80) at the lower end of that range. Within 1.5 eV of the Fermi level it is lowest (0.26) at +0.15 eV."]}, "run_times": {"this_property": ["Our DFT code, r²SCAN single point with density of states (6 atoms, 10×10×10 k-mesh, 18×18×18 k-mesh for the density of states): 23 s on 16 vCPUs (AMD EPYC)."]}}